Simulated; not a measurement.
{"formula": "ThPSe", "space_group": "P4/nmm", "property": "Seebeck coefficient against doping and temperature", "of": {"carriers": "holes"}, "method": {"name": "Boltzmann equation at a constant relaxation time, on HSE06's bands with spin–orbit coupling, as our own script fitted them to its levels and r²SCAN's", "program": "The DFT code and BoltzTraP2 26.3.1", "known_error": "In our tests on five undoped semimetals at 300 K, it had the wrong sign in two, and missed the measured coefficients by 8 to 79 μV/K, while it gave another, Fe₂VAl, a false gap of about 1 eV. In later tests with the DFT code on ScAs and WSi₂, whose bands overlap by over 1 eV, it had the right signs, and missed their small coefficients by up to 7 μV/K. Our only test on a doped crystal whose bands overlap by over 0.1 eV in r²SCAN was Cu₃SbSe₄, which is really a semiconductor, and there it missed measured coefficients by up to 370 μV/K."}, "notes": ["Each mass is that of one parabolic band with as many holes and the same conductivity or Seebeck coefficient. Those are of the holes alone, and count the undoped crystal's own among them.", "While one sign of carrier conducts, the coefficient depends on how the relaxation time changes with energy, and not on its length. The second set of values has scattering in proportion to the density of states, which in doped crystals missed measurements by more, nearly always falling short, and sometimes had the wrong sign. Among undoped semimetals it had the measured sign in CoSi, NbP, NbAs, TaAs and ScAs, but on r²SCAN's bands not in Fe₂VAl.", "Doping only moves the Fermi level in the static crystal's bands, which is crude at 10²¹ per cm³. Phonon drag and polarons are left out, and whether the crystal can be so doped or so heated isn't calculated.", "The remaining notes are on the crystal's structure and ground state.", "A real form can lie above another if it is made at high pressure or temperature. DFT can also misrank two forms, as r²SCAN puts rutile above anatase, and hcp Co above bcc."], "caution": "Some of these results are doubtful; see the notes after them.", "values": {"seebeck_coefficient_microvolt_per_K": null}, "structure": {"origin_choice": 2, "cell": {"a": 4.094, "c": 8.398}, "sites": [["Th", "2c", 0.25, 0.25, 0.2504], ["P", "2a", 0.75, 0.25, 0], ["Se", "2c", 0.25, 0.25, 0.6311]], "relaxed_in": "r²SCAN", "starting_structure": "a calculated one from the Materials Project"}, "ground_state": {"method": "r²SCAN", "program": "dft", "energy_above_hull_meV_per_atom": 53, "magnetic_order": "none"}, "notes_on_the_results": {"notes": ["The fit to HSE06's levels misses by more than our check allows. The interpolation misses further points by about 19 meV, which is more than our check allows. So the figures are only a guide, and aren't counted as this crystal's values.", "The bands are r²SCAN's, corrected by a fit to HSE06's own levels at 66 k-points. Near the edges the fit misses a point that is left out of it by about 57 meV, on average.", "The bands have an overlap of 3.78 eV, against an overlap of 2.98 eV in r²SCAN with spin–orbit coupling. A narrow gap or an overlap can change much with the method, and these results with it. HSE06 places f bands only roughly, so these results would be unreliable if the narrow f bands of Th lay near a band edge, which this calculation doesn't tell.", "Within 0.3 eV of their top, the valence bands have maxima at a point near k = (0.5, 0.5, 0.27) (2 valleys). Here k is in the reciprocal axes of the conventional cell. Valleys with a barrier of under 15 meV between them count as one.", "BoltzTraP2 interpolated the bands from 749 k-points that symmetry leaves distinct, and misses further points in and around the overlap by about 19 meV.", "If the real crystal has a gap, even HSE06 may leave it too narrow or closed, since the structure was relaxed without one, which can move the bonds that set it.", "The undoped crystal's own electrons and holes change the coefficient by 10 μV/K or more up to 10²⁰ per cm³ at 300 K, up to 10²¹ at 600 K and up to 10²¹ at 900 K, and the second set's often at heavier doping and lower temperature too. Those values hang on the overlap, and on giving electrons and holes the same relaxation time.", "The undoped values hang on the overlap, and the coefficient above all on the assumption that electrons and holes have the same relaxation time. At 600 K the two sets disagree even in its sign, so the bands alone don't settle it.", "The values without an axis are for grains of all orientations side by side. It can conduct under 5% as well along c as it does at best, so the coefficient there is of little use, and a few carriers of the other sign can set it.", "The highest power factor is sought among the dopings of 10¹⁷ to 10²¹ per cm³ that give the coefficient the carriers' own sign, and leave the Fermi level within 0.5 eV of the overlap. At 300, 600 and 900 K it is still rising at one of those limits. At 300, 600 and 900 K its coefficient is under 100 μV/K in size, so the carriers' own conduction of heat would leave a poor thermoelectric.", "The remaining notes are on the crystal's structure and ground state.", "The crystal lies 53 meV per atom above another structure of this formula, one from our own calculations in space group P2_1/c."]}, "run_times": {"this_property": ["r²SCAN+SOC single point with band energies, 10 runs (6 atoms, 384 k-points): from 7 s (bands at 12 k-points) to 31 s (bands at 130 k-points) on 16 vCPUs, summing to 2.9 min.", "Gaussian-process model of a hybrid's correction to the bands, 5 runs: 1 to 2 s each on 4 vCPUs (AMD EPYC), summing to 7 s.", "HSE06+SOC single point with band energies, 4 runs (6 atoms, 75 k-points, light settings): from 1.8 min (bands at 18 k-points) to 2.0 min (bands at 12 k-points) on 16 vCPUs (Intel Xeon), summing to 7.5 min.", "BoltzTraP2, band interpolation and Boltzmann transport (6 atoms, 16 bands, 749 irreducible k-points): 27 s on 4 vCPUs (AMD EPYC).", "BoltzTraP2, band interpolation and search for valleys (6 atoms, 16 bands, 749 irreducible k-points): 18 s on 4 vCPUs (AMD EPYC).", "Together these used 2.8 vCPU-hours."]}}